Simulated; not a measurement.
{"series": "On the (110) face of a rutile difluoride, a metal atom takes 1 I in exchange for the surface's halide", "what_changes": "the compound", "about": "These values are gathered from the members' own records, and the series may have further members that aren't given here. A pair of members is compared in the methods that have both. The methods disagree on it if two put it in opposite orders, each by more than any stated margin, and it's otherwise too close to tell if one is within that margin. Signs are counted likewise. A percentage is null where the mean size is within the margin. Agreement between methods doesn't show that they're right.", "quantities": [{"quantity": "the energy to take up the last ligand from its acid, in eV", "methods_and_checks": ["A model of a step in thermal atomic layer etching. Materials and reagents are varied systematically, so this pair needn't be a known or workable etch. Each value is the energy of its equation's right side less the left, so a large positive one is a very unfavourable step. What isn't in square brackets is a gas. Each gas is the one written molecule, though some would condense or form dimers, as those of Al and Ga do strongly. Plane-wave PAW DFT, with no zero-point terms. Learned potentials proposed the structures, r²SCAN+rVV10 converged them, and any other method is a single point on those. RPBE has no dispersion term, so can put a state that dispersion binds, as it does a large adsorbed molecule, far too high. This sort missed our check against the temperatures at which chlorosilanes and TiCl₄ begin to etch fluoride powders, which tests only an order. Over 17 cases, the energy of an atom's whole removal from one flat face in r²SCAN+rVV10 put 28 of 38 like pairs (74%) in the measured order, where the mark was 75% and chance gives 50%. Those cases rest on seven slabs, and no other ligand or sort of surface was tested. With two or more ligands on the atom, one search alone can miss a far lower form. "], "members": [{"member": "MgF₂", "note": "[surface] + HI → [Mg with 1 I] + HF.", "r²SCAN+rVV10": 0.55, "HSE06-D3(BJ)": 0.31, "rev-vdW-DF2": 0.64, "RPBE": 0.83, "ωB97M-V": 0.48}, {"member": "NiF₂", "note": "[surface] + HI → [Ni with 1 I] + HF.", "r²SCAN+rVV10": -0.42, "HSE06-D3(BJ)": -0.49, "rev-vdW-DF2": -0.62, "RPBE": -0.31, "ωB97M-V": -0.41}, {"member": "ZnF₂", "note": "[surface] + HI → [Zn with 1 I] + HF.", "r²SCAN+rVV10": -0.47, "HSE06-D3(BJ)": -0.62, "rev-vdW-DF2": -0.5, "RPBE": -0.2, "ωB97M-V": -0.49}], "agreement": {"margin": 0.03, "all methods but RPBE": {"on_each_member's_sign": {"agree": 3, "disagree": 0}, "on_each_pair's_order": {"agree": 2, "disagree": 1}}, "all methods": {"on_each_member's_sign": {"agree": 3, "disagree": 0}, "on_each_pair's_order": {"agree": 2, "disagree": 1}}, "HSE06-D3(BJ) against r²SCAN+rVV10": {"on_each_member's_sign": {"agree": 3, "disagree": 0}, "on_each_pair's_order": {"agree": 3, "disagree": 0}, "mean_difference": -0.153, "mean_absolute_difference_as_percent_of_the_mean_size": 31.9, "mean_absolute_difference_in_changes_between_members_as_percent_of_their_mean_size": 16.7}, "rev-vdW-DF2 against r²SCAN+rVV10": {"on_each_member's_sign": {"agree": 3, "disagree": 0}, "on_each_pair's_order": {"agree": 2, "disagree": 1}, "mean_difference": -0.0467, "mean_absolute_difference_as_percent_of_the_mean_size": 22.2, "mean_absolute_difference_in_changes_between_members_as_percent_of_their_mean_size": 28.4}, "ωB97M-V against r²SCAN+rVV10": {"on_each_member's_sign": {"agree": 3, "disagree": 0}, "on_each_pair's_order": {"agree": 3, "disagree": 0}, "mean_difference": -0.0267, "mean_absolute_difference_as_percent_of_the_mean_size": 6.9, "mean_absolute_difference_in_changes_between_members_as_percent_of_their_mean_size": 7.8}, "RPBE against r²SCAN+rVV10": {"on_each_member's_sign": {"agree": 3, "disagree": 0}, "on_each_pair's_order": {"agree": 2, "disagree": 1}, "mean_difference": 0.22, "mean_absolute_difference_as_percent_of_the_mean_size": 45.8, "mean_absolute_difference_in_changes_between_members_as_percent_of_their_mean_size": 16.7}}}, {"quantity": "the energy for the atom to leave with its ligands, in eV", "methods_and_checks": ["A model of a step in thermal atomic layer etching. Materials and reagents are varied systematically, so this pair needn't be a known or workable etch. Each value is the energy of its equation's right side less the left, so a large positive one is a very unfavourable step. What isn't in square brackets is a gas. Each gas is the one written molecule, though some would condense or form dimers, as those of Al and Ga do strongly. Plane-wave PAW DFT, with no zero-point terms. Learned potentials proposed the structures, r²SCAN+rVV10 converged them, and any other method is a single point on those. RPBE has no dispersion term, so can put a state that dispersion binds, as it does a large adsorbed molecule, far too high. This sort missed our check against the temperatures at which chlorosilanes and TiCl₄ begin to etch fluoride powders, which tests only an order. Over 17 cases, the energy of an atom's whole removal from one flat face in r²SCAN+rVV10 put 28 of 38 like pairs (74%) in the measured order, where the mark was 75% and chance gives 50%. Those cases rest on seven slabs, and no other ligand or sort of surface was tested. With two or more ligands on the atom, one search alone can miss a far lower form. "], "members": [{"member": "MgF₂", "note": "[Mg with 1 I] → [vacancy] + MgFI. In r²SCAN+rVV10 the vacancy can heal by 1.0 eV.", "r²SCAN+rVV10": 5.37, "HSE06-D3(BJ)": 5.26, "rev-vdW-DF2": 4.59, "RPBE": 3.29, "ωB97M-V": 5.18}, {"member": "NiF₂", "note": "[Ni with 1 I] → [vacancy] + NiFI. In r²SCAN+rVV10 the vacancy can heal by 0.9 eV. HSE06-D3(BJ) is less sure here.", "r²SCAN+rVV10": 5.14, "HSE06-D3(BJ)": 4.76, "rev-vdW-DF2": 3.8, "RPBE": 2.14, "ωB97M-V": 5.19}, {"member": "ZnF₂", "note": "[Zn with 1 I] → [vacancy] + ZnFI. In r²SCAN+rVV10 the vacancy can heal by 0.7 eV.", "r²SCAN+rVV10": 3.56, "HSE06-D3(BJ)": 3.17, "rev-vdW-DF2": 2.72, "RPBE": 1.13, "ωB97M-V": 3.38}], "agreement": {"margin": 0.03, "all methods but RPBE": {"on_each_member's_sign": {"agree": 3, "disagree": 0}, "on_each_pair's_order": {"agree": 2, "disagree": 0, "too_close_to_tell": 1}}, "all methods": {"on_each_member's_sign": {"agree": 3, "disagree": 0}, "on_each_pair's_order": {"agree": 2, "disagree": 0, "too_close_to_tell": 1}}, "HSE06-D3(BJ) against r²SCAN+rVV10": {"on_each_member's_sign": {"agree": 3, "disagree": 0}, "on_each_pair's_order": {"agree": 3, "disagree": 0}, "mean_difference": -0.293, "mean_absolute_difference_as_percent_of_the_mean_size": 6.3, "mean_absolute_difference_in_changes_between_members_as_percent_of_their_mean_size": 15.5}, "rev-vdW-DF2 against r²SCAN+rVV10": {"on_each_member's_sign": {"agree": 3, "disagree": 0}, "on_each_pair's_order": {"agree": 3, "disagree": 0}, "mean_difference": -0.987, "mean_absolute_difference_as_percent_of_the_mean_size": 21.0, "mean_absolute_difference_in_changes_between_members_as_percent_of_their_mean_size": 30.9}, "ωB97M-V against r²SCAN+rVV10": {"on_each_member's_sign": {"agree": 3, "disagree": 0}, "on_each_pair's_order": {"agree": 2, "disagree": 0, "too_close_to_tell": 1}, "mean_difference": -0.107, "mean_absolute_difference_as_percent_of_the_mean_size": 3.0, "mean_absolute_difference_in_changes_between_members_as_percent_of_their_mean_size": 13.3}, "RPBE against r²SCAN+rVV10": {"on_each_member's_sign": {"agree": 3, "disagree": 0}, "on_each_pair's_order": {"agree": 3, "disagree": 0}, "mean_difference": -2.5, "mean_absolute_difference_as_percent_of_the_mean_size": 53.4, "mean_absolute_difference_in_changes_between_members_as_percent_of_their_mean_size": 50.8}}}, {"quantity": "the energy of the whole removal from this site, in eV", "methods_and_checks": ["A model of a step in thermal atomic layer etching. Materials and reagents are varied systematically, so this pair needn't be a known or workable etch. Each value is the energy of its equation's right side less the left, so a large positive one is a very unfavourable step. What isn't in square brackets is a gas. Each gas is the one written molecule, though some would condense or form dimers, as those of Al and Ga do strongly. Plane-wave PAW DFT, with no zero-point terms. Learned potentials proposed the structures, r²SCAN+rVV10 converged them, and any other method is a single point on those. RPBE has no dispersion term, so can put a state that dispersion binds, as it does a large adsorbed molecule, far too high. This sort missed our check against the temperatures at which chlorosilanes and TiCl₄ begin to etch fluoride powders, which tests only an order. Over 17 cases, the energy of an atom's whole removal from one flat face in r²SCAN+rVV10 put 28 of 38 like pairs (74%) in the measured order, where the mark was 75% and chance gives 50%. Those cases rest on seven slabs, and no other ligand or sort of surface was tested. With two or more ligands on the atom, one search alone can miss a far lower form. "], "members": [{"member": "MgF₂", "note": "[surface] + HI → [vacancy] + MgFI + HF. In r²SCAN+rVV10 the vacancy can heal by 1.0 eV.", "r²SCAN+rVV10": 5.92, "HSE06-D3(BJ)": 5.57, "rev-vdW-DF2": 5.24, "RPBE": 4.12, "ωB97M-V": 5.67}, {"member": "NiF₂", "note": "[surface] + HI → [vacancy] + NiFI + HF. In r²SCAN+rVV10 the vacancy can heal by 0.9 eV. HSE06-D3(BJ) is less sure here.", "r²SCAN+rVV10": 4.72, "HSE06-D3(BJ)": 4.26, "rev-vdW-DF2": 3.17, "RPBE": 1.83, "ωB97M-V": 4.78}, {"member": "ZnF₂", "note": "[surface] + HI → [vacancy] + ZnFI + HF. In r²SCAN+rVV10 the vacancy can heal by 0.7 eV.", "r²SCAN+rVV10": 3.09, "HSE06-D3(BJ)": 2.55, "rev-vdW-DF2": 2.22, "RPBE": 0.93, "ωB97M-V": 2.89}], "agreement": {"margin": 0.03, "all methods but RPBE": {"on_each_member's_sign": {"agree": 3, "disagree": 0}, "on_each_pair's_order": {"agree": 3, "disagree": 0}}, "all methods": {"on_each_member's_sign": {"agree": 3, "disagree": 0}, "on_each_pair's_order": {"agree": 3, "disagree": 0}}, "HSE06-D3(BJ) against r²SCAN+rVV10": {"on_each_member's_sign": {"agree": 3, "disagree": 0}, "on_each_pair's_order": {"agree": 3, "disagree": 0}, "mean_difference": -0.45, "mean_absolute_difference_as_percent_of_the_mean_size": 9.8, "mean_absolute_difference_in_changes_between_members_as_percent_of_their_mean_size": 6.7}, "rev-vdW-DF2 against r²SCAN+rVV10": {"on_each_member's_sign": {"agree": 3, "disagree": 0}, "on_each_pair's_order": {"agree": 3, "disagree": 0}, "mean_difference": -1.03, "mean_absolute_difference_as_percent_of_the_mean_size": 22.6, "mean_absolute_difference_in_changes_between_members_as_percent_of_their_mean_size": 30.7}, "ωB97M-V against r²SCAN+rVV10": {"on_each_member's_sign": {"agree": 3, "disagree": 0}, "on_each_pair's_order": {"agree": 3, "disagree": 0}, "mean_difference": -0.13, "mean_absolute_difference_as_percent_of_the_mean_size": 3.7, "mean_absolute_difference_in_changes_between_members_as_percent_of_their_mean_size": 11.0}, "RPBE against r²SCAN+rVV10": {"on_each_member's_sign": {"agree": 3, "disagree": 0}, "on_each_pair's_order": {"agree": 3, "disagree": 0}, "mean_difference": -2.28, "mean_absolute_difference_as_percent_of_the_mean_size": 49.9, "mean_absolute_difference_in_changes_between_members_as_percent_of_their_mean_size": 38.5}}}, {"quantity": "the energy of the whole removal from the bulk crystal, in eV", "methods_and_checks": ["A model of a step in thermal atomic layer etching. Materials and reagents are varied systematically, so this pair needn't be a known or workable etch. Each value is the energy of its equation's right side less the left, so a large positive one is a very unfavourable step. What isn't in square brackets is a gas. Each gas is the one written molecule, though some would condense or form dimers, as those of Al and Ga do strongly. Plane-wave PAW DFT, with no zero-point terms. Learned potentials proposed the structures, r²SCAN+rVV10 converged them, and any other method is a single point on those. RPBE has no dispersion term, so can put a state that dispersion binds, as it does a large adsorbed molecule, far too high. This sort missed our check against the temperatures at which chlorosilanes and TiCl₄ begin to etch fluoride powders, which tests only an order. Over 17 cases, the energy of an atom's whole removal from one flat face in r²SCAN+rVV10 put 28 of 38 like pairs (74%) in the measured order, where the mark was 75% and chance gives 50%. Those cases rest on seven slabs, and no other ligand or sort of surface was tested. With two or more ligands on the atom, one search alone can miss a far lower form. "], "members": [{"member": "MgF₂", "note": "[Mg's share of the crystal] + HI → MgFI + HF.", "r²SCAN+rVV10": 4.08, "HSE06-D3(BJ)": 3.85, "rev-vdW-DF2": 3.63, "RPBE": 2.79, "ωB97M-V": 3.89}, {"member": "NiF₂", "note": "[Ni's share of the crystal] + HI → NiFI + HF.", "r²SCAN+rVV10": 2.76, "HSE06-D3(BJ)": 2.45, "rev-vdW-DF2": 1.65, "RPBE": 0.74, "ωB97M-V": 2.79}, {"member": "ZnF₂", "note": "[Zn's share of the crystal] + HI → ZnFI + HF.", "r²SCAN+rVV10": 1.91, "HSE06-D3(BJ)": 1.54, "rev-vdW-DF2": 1.3, "RPBE": 0.38, "ωB97M-V": 1.76}], "agreement": {"margin": 0.03, "all methods but RPBE": {"on_each_member's_sign": {"agree": 3, "disagree": 0}, "on_each_pair's_order": {"agree": 3, "disagree": 0}}, "all methods": {"on_each_member's_sign": {"agree": 3, "disagree": 0}, "on_each_pair's_order": {"agree": 3, "disagree": 0}}, "HSE06-D3(BJ) against r²SCAN+rVV10": {"on_each_member's_sign": {"agree": 3, "disagree": 0}, "on_each_pair's_order": {"agree": 3, "disagree": 0}, "mean_difference": -0.303, "mean_absolute_difference_as_percent_of_the_mean_size": 10.4, "mean_absolute_difference_in_changes_between_members_as_percent_of_their_mean_size": 6.5}, "rev-vdW-DF2 against r²SCAN+rVV10": {"on_each_member's_sign": {"agree": 3, "disagree": 0}, "on_each_pair's_order": {"agree": 3, "disagree": 0}, "mean_difference": -0.723, "mean_absolute_difference_as_percent_of_the_mean_size": 24.8, "mean_absolute_difference_in_changes_between_members_as_percent_of_their_mean_size": 30.4}, "ωB97M-V against r²SCAN+rVV10": {"on_each_member's_sign": {"agree": 3, "disagree": 0}, "on_each_pair's_order": {"agree": 3, "disagree": 0}, "mean_difference": -0.103, "mean_absolute_difference_as_percent_of_the_mean_size": 4.2, "mean_absolute_difference_in_changes_between_members_as_percent_of_their_mean_size": 10.1}, "RPBE against r²SCAN+rVV10": {"on_each_member's_sign": {"agree": 3, "disagree": 0}, "on_each_pair's_order": {"agree": 3, "disagree": 0}, "mean_difference": -1.61, "mean_absolute_difference_as_percent_of_the_mean_size": 55.3, "mean_absolute_difference_in_changes_between_members_as_percent_of_their_mean_size": 33.6}}}, {"quantity": "the energy to take up the last ligand from another reagent, in eV", "methods_and_checks": ["A model of a step in thermal atomic layer etching. Materials and reagents are varied systematically, so this pair needn't be a known or workable etch. Each value is the energy of its equation's right side less the left, so a large positive one is a very unfavourable step. What isn't in square brackets is a gas. Each gas is the one written molecule, though some would condense or form dimers, as those of Al and Ga do strongly. Plane-wave PAW DFT, with no zero-point terms. Learned potentials proposed the structures, r²SCAN+rVV10 converged them, and any other method is a single point on those. RPBE has no dispersion term, so can put a state that dispersion binds, as it does a large adsorbed molecule, far too high. This sort missed our check against the temperatures at which chlorosilanes and TiCl₄ begin to etch fluoride powders, which tests only an order. Over 17 cases, the energy of an atom's whole removal from one flat face in r²SCAN+rVV10 put 28 of 38 like pairs (74%) in the measured order, where the mark was 75% and chance gives 50%. Those cases rest on seven slabs, and no other ligand or sort of surface was tested. With two or more ligands on the atom, one search alone can miss a far lower form. "], "members": [{"member": "MgF₂", "note": "[surface] + SiI₄ → [Mg with 1 I] + SiFI₃.", "r²SCAN+rVV10": -0.02, "HSE06-D3(BJ)": -0.07, "rev-vdW-DF2": 0.14, "RPBE": 0.35, "ωB97M-V": -0.09}, {"member": "NiF₂", "note": "[surface] + SiI₄ → [Ni with 1 I] + SiFI₃.", "r²SCAN+rVV10": -0.99, "HSE06-D3(BJ)": -0.86, "rev-vdW-DF2": -1.12, "RPBE": -0.79, "ωB97M-V": -0.99}, {"member": "ZnF₂", "note": "[surface] + SiI₄ → [Zn with 1 I] + SiFI₃.", "r²SCAN+rVV10": -1.04, "HSE06-D3(BJ)": -0.99, "rev-vdW-DF2": -1.0, "RPBE": -0.68, "ωB97M-V": -1.07}], "agreement": {"margin": 0.03, "all methods but RPBE": {"on_each_member's_sign": {"agree": 2, "disagree": 1}, "on_each_pair's_order": {"agree": 2, "disagree": 1}}, "all methods": {"on_each_member's_sign": {"agree": 2, "disagree": 1}, "on_each_pair's_order": {"agree": 2, "disagree": 1}}, "HSE06-D3(BJ) against r²SCAN+rVV10": {"on_each_member's_sign": {"agree": 2, "disagree": 0, "too_close_to_tell": 1}, "on_each_pair's_order": {"agree": 3, "disagree": 0}, "mean_difference": 0.0433, "mean_absolute_difference_as_percent_of_the_mean_size": 11.2, "mean_absolute_difference_in_changes_between_members_as_percent_of_their_mean_size": 17.6}, "rev-vdW-DF2 against r²SCAN+rVV10": {"on_each_member's_sign": {"agree": 2, "disagree": 0, "too_close_to_tell": 1}, "on_each_pair's_order": {"agree": 2, "disagree": 1}, "mean_difference": 0.0233, "mean_absolute_difference_as_percent_of_the_mean_size": 16.1, "mean_absolute_difference_in_changes_between_members_as_percent_of_their_mean_size": 28.4}, "ωB97M-V against r²SCAN+rVV10": {"on_each_member's_sign": {"agree": 2, "disagree": 0, "too_close_to_tell": 1}, "on_each_pair's_order": {"agree": 3, "disagree": 0}, "mean_difference": -0.0333, "mean_absolute_difference_as_percent_of_the_mean_size": 4.9, "mean_absolute_difference_in_changes_between_members_as_percent_of_their_mean_size": 6.9}, "RPBE against r²SCAN+rVV10": {"on_each_member's_sign": {"agree": 2, "disagree": 0, "too_close_to_tell": 1}, "on_each_pair's_order": {"agree": 2, "disagree": 1}, "mean_difference": 0.31, "mean_absolute_difference_as_percent_of_the_mean_size": 45.4, "mean_absolute_difference_in_changes_between_members_as_percent_of_their_mean_size": 16.7}}}, {"quantity": "the energy of the whole removal from this site by that reagent, in eV", "methods_and_checks": ["A model of a step in thermal atomic layer etching. Materials and reagents are varied systematically, so this pair needn't be a known or workable etch. Each value is the energy of its equation's right side less the left, so a large positive one is a very unfavourable step. What isn't in square brackets is a gas. Each gas is the one written molecule, though some would condense or form dimers, as those of Al and Ga do strongly. Plane-wave PAW DFT, with no zero-point terms. Learned potentials proposed the structures, r²SCAN+rVV10 converged them, and any other method is a single point on those. RPBE has no dispersion term, so can put a state that dispersion binds, as it does a large adsorbed molecule, far too high. This sort missed our check against the temperatures at which chlorosilanes and TiCl₄ begin to etch fluoride powders, which tests only an order. Over 17 cases, the energy of an atom's whole removal from one flat face in r²SCAN+rVV10 put 28 of 38 like pairs (74%) in the measured order, where the mark was 75% and chance gives 50%. Those cases rest on seven slabs, and no other ligand or sort of surface was tested. With two or more ligands on the atom, one search alone can miss a far lower form. "], "members": [{"member": "MgF₂", "note": "[surface] + SiI₄ → [vacancy] + MgFI + SiFI₃. In r²SCAN+rVV10 the vacancy can heal by 1.0 eV.", "r²SCAN+rVV10": 5.35, "HSE06-D3(BJ)": 5.19, "rev-vdW-DF2": 4.74, "RPBE": 3.64, "ωB97M-V": 5.09}, {"member": "NiF₂", "note": "[surface] + SiI₄ → [vacancy] + NiFI + SiFI₃. In r²SCAN+rVV10 the vacancy can heal by 0.9 eV. HSE06-D3(BJ) is less sure here.", "r²SCAN+rVV10": 4.15, "HSE06-D3(BJ)": 3.89, "rev-vdW-DF2": 2.67, "RPBE": 1.35, "ωB97M-V": 4.21}, {"member": "ZnF₂", "note": "[surface] + SiI₄ → [vacancy] + ZnFI + SiFI₃. In r²SCAN+rVV10 the vacancy can heal by 0.7 eV.", "r²SCAN+rVV10": 2.52, "HSE06-D3(BJ)": 2.18, "rev-vdW-DF2": 1.72, "RPBE": 0.45, "ωB97M-V": 2.31}], "agreement": {"margin": 0.03, "all methods but RPBE": {"on_each_member's_sign": {"agree": 3, "disagree": 0}, "on_each_pair's_order": {"agree": 3, "disagree": 0}}, "all methods": {"on_each_member's_sign": {"agree": 3, "disagree": 0}, "on_each_pair's_order": {"agree": 3, "disagree": 0}}, "HSE06-D3(BJ) against r²SCAN+rVV10": {"on_each_member's_sign": {"agree": 3, "disagree": 0}, "on_each_pair's_order": {"agree": 3, "disagree": 0}, "mean_difference": -0.253, "mean_absolute_difference_as_percent_of_the_mean_size": 6.3, "mean_absolute_difference_in_changes_between_members_as_percent_of_their_mean_size": 6.4}, "rev-vdW-DF2 against r²SCAN+rVV10": {"on_each_member's_sign": {"agree": 3, "disagree": 0}, "on_each_pair's_order": {"agree": 3, "disagree": 0}, "mean_difference": -0.963, "mean_absolute_difference_as_percent_of_the_mean_size": 24.0, "mean_absolute_difference_in_changes_between_members_as_percent_of_their_mean_size": 30.7}, "ωB97M-V against r²SCAN+rVV10": {"on_each_member's_sign": {"agree": 3, "disagree": 0}, "on_each_pair's_order": {"agree": 3, "disagree": 0}, "mean_difference": -0.137, "mean_absolute_difference_as_percent_of_the_mean_size": 4.4, "mean_absolute_difference_in_changes_between_members_as_percent_of_their_mean_size": 11.3}, "RPBE against r²SCAN+rVV10": {"on_each_member's_sign": {"agree": 3, "disagree": 0}, "on_each_pair's_order": {"agree": 3, "disagree": 0}, "mean_difference": -2.19, "mean_absolute_difference_as_percent_of_the_mean_size": 54.7, "mean_absolute_difference_in_changes_between_members_as_percent_of_their_mean_size": 38.5}}}]}